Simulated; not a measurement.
{"formula": "Cs2Ni3PdF12", "space_group": "R-3m", "property": "electric field gradients and quadrupole couplings", "method": {"name": "r²SCAN+U (U = 2.4 eV on Ni)", "program": "our DFT code", "known_error": "In our tests on 74 crystals, none a known magnet or with a U, 83 quadrupole couplings lay typically 10% from the measured ones, but small ones can be far off, and in four salts with nearly degenerate d orbitals Fe's Mössbauer splittings were mostly 1.6 to 3 times too large."}, "notes": ["The gradients are for atoms at rest. Vzz is the tensor's principal value of largest size. A coupling is the size of eQVzz/h, for the isotope's tabulated quadrupole moment Q (Stone, IAEA, INDC(NDS)-0833, 2021). A site's number counts its element's sites in the structure's order.", "The gradient at Ni is less sure than the known error says. In our repeats of gradients over 0.3 × 10²¹ V/m² that passed our other checks, our DFT code's and VASP's sizes differed by over a quarter at 17 of 48 sites of Ni and 12 of 44 of Ir, against 4% of all others.", "The gradients are those of the magnetic state, whose order, uneven filling of the orbitals or slight distortion can give a site a gradient or an asymmetry that the structure's symmetry forbids. Where it makes a site's atoms differ, the largest is given. An NQR line leaves out the hyperfine field of that order, which would split it.", "The remaining notes are on the crystal's structure and ground state.", "In our tests on five chlorides and bromides, the gap in r²SCAN with a U was up to 1.5 eV too narrow. We have tested no fluoride, whose gap may be several eV too narrow.", "r²SCAN+U can choose the wrong magnetic order, or give one to a crystal that really has none."], "caution": "The crystal's structure or ground state is in some doubt; see the notes after the results.", "structure": {"cell": {"a": 7.281, "c": 18.194}, "sites": [["Cs", "6c", 0, 0, 0.3866], ["Ni", "9d", 0.5, 0, 0.5], ["Pd", "3a", 0, 0, 0], ["F", "18h", 0.1286, 0.8714, 0.9428], ["F", "18h", 0.1306, 0.8694, 0.1907]], "relaxed_in": "r²SCAN+U (U = 2.4 eV on Ni)", "starting_structure": "a calculated one from the Alexandria database"}, "values": {"sites": {"Cs": {"Vzz_1e21_V_per_m2": 0.174, "asymmetry": 0.21, "Vzz_axis": "along c", "isotope": "133Cs", "quadrupole_coupling_size_MHz": 0.014, "highest_NQR_line_MHz": 0.003}, "Ni": {"Vzz_1e21_V_per_m2": 7.75, "asymmetry": 0.13, "isotope": "61Ni", "quadrupole_coupling_size_MHz": 30.3, "highest_NQR_line_MHz": 15.2}, "Pd": {"Vzz_1e21_V_per_m2": null}, "F1": {"Vzz_1e21_V_per_m2": 21.2, "asymmetry": 0.21}, "F2": {"Vzz_1e21_V_per_m2": 9.29, "asymmetry": 0.41}}}, "ground_state": {"method": "r²SCAN+U", "program": "our DFT code", "energy_above_hull_meV_per_atom": 38, "magnetic_order": "ferrimagnetic", "kind_of_order_is_decided_in_this_method": false}, "notes_on_the_results": {"notes": ["In 10²¹ V/m², Vzz comes out as −0.42 (asymmetry 0.45) at Pd. That isn't given as a value, since it's what is left of large parts that cancel, on which our codes have disagreed.", "The remaining notes are on the crystal's structure and ground state.", "The magnetic order is undecided, since the lowest states are too close to rank with confidence.", "A non-collinear magnetic order, of which none was calculated, is likely to be lower."]}, "run_times": {"this_property": ["Our DFT code, r²SCAN+U single point with electric field gradients (18 atoms, 150 k-points, spin-polarised): 57 s on 16 vCPUs (Intel Xeon)."]}}